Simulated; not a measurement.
{"formula": "CsH2PO4", "space_group": "P2_1/m", "property": "sound speeds, the Debye temperature, and rough estimates of the thermal conductivity", "method": {"name": "Christoffel's equation for sound, starting from the crystal as relaxed in RPBE", "program": "dft", "in_general": "The elastic constants, from strained cells in the ground state's own method, give the speeds and the Debye temperature. Cahill's model gives the conductivity of a glass, and Slack's formula a rough one for the crystal, with no scattering calculated and the anharmonicity guessed from Poisson's ratio. In our test on 51 measured crystals, with r²SCAN's elastic constants, Slack's was typically off by a factor of 2.6, either way. The ground state's own program gives the stresses. Our own scripts fit the elastic constants to them, and apply the published formulas.", "caveats": ["In the real crystal, the H of each of the shortest hydrogen bonds lies in one of two places at random. Here it lies midway between them."]}, "caution": "Some of these results are doubtful; see the notes after them.", "structure": {"cell": {"a": 5.094, "b": 6.706, "c": 8.34, "beta": 109.01}, "sites": [["Cs", "2e", 0.441, 0.25, 0.7284], ["H", "2a", 0, 0, 0], ["H", "2e", 0.6858, 0.25, 0.33], ["P", "2e", 0.0335, 0.25, 0.2206], ["O", "2e", 0.3457, 0.25, 0.3099], ["O", "2e", 0.8936, 0.25, 0.3695], ["O", "4f", 0.0803, 0.5574, 0.8862]], "relaxed_in": "RPBE", "starting_structure": "a calculated one from the Materials Project"}, "values": {"longitudinal_sound_speed_of_a_polycrystal_in_km/s": null, "shear_sound_speed_of_a_polycrystal_in_km/s": null, "Debye_mean_of_the_sound_speeds_in_km/s": null, "highest_sound_speed_in_any_direction_in_km/s": null, "lowest_sound_speed_in_any_direction_in_km/s": null, "acoustic_impedance_of_a_polycrystal_in_MRayl": null, "Debye_temperature_from_the_elastic_constants_in_K": null, "least_lattice_thermal_conductivity_at_300_K_by_Cahill's_model_in_W/(m_K)": null, "lattice_thermal_conductivity_at_300_K_by_Slack's_formula_in_W/(m_K)": null}, "notes_on_the_results": {"notes": ["Sound, from the elastic constants by the DFT code's RPBE: there are no speeds to give.", "Stiffness: a strain of about 1% moves atoms by up to 0.33 Å, too far for the stresses to be taken as linear in it, so there are no reliable elastic constants. The crystal is very soft along that motion, or unstable. Atoms of the site O3 move furthest, one of them roughly along [1−11], under the strain ε₂ = +1%, ε₄ = −1.5% (x along a and y in the plane of a and b).", "A linear fit to the stresses all the same gives, in GPa, C₁₁ = 49.4, C₁₂ = 6.5, C₁₃ = 7.3, C₂₂ = 17.2, C₂₃ = 11.1, C₃₃ = 22.7, C₄₄ = 0.8, C₅₅ = 3.7, C₆₆ = 1.1, C₁₅ = 1.9, C₂₅ = −2.1, C₃₅ = 1.2, C₄₆ = −8.0 (atoms relaxed under strains of about 1%, x along a and y in the plane of a and b). By those the crystal would be mechanically unstable. These numbers may be far off, and don't count as results."]}, "run_times": {"this_calculation": ["RPBE relaxation in a fixed cell for the elastic constants, 8 runs (16 atoms, 72 k-points): from 7 s (6 steps) to 14 s (10 steps) on 16 vCPUs, summing to 97 s."]}}